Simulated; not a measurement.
{"material": "amorphous SiO₂/largely crystalline HfO₂ with an oxide layer of 50% Ge and 50% Lu, at 10.9×10¹⁴ cations/cm²", "family": "thinner and thicker dipole layers between amorphous silica and largely crystalline hafnia", "design": {"dopant": "Ge", "codopant": "Lu", "share": 50, "cations": 12}, "added_cations_1e14_per_cm2": {"Ge": 5.44, "Lu": 5.44}, "method": "Learned potentials made this structure. NEP89 quenched the two films, and PET-MAD relaxed them, and then, with every mass set to 25 u, melted the middle of the stack at 5000 K, held it at 3200 K for 4.5 ps, cooled it to 1400 K in 9 ps and then to 100 K, and relaxed it. r²SCAN at 500 eV (PAW, Γ point, dipole correction) then relaxed it for up to 12 steps, towards 0.12 eV/Å. Atoms tagged 0 stayed where the potentials put them, and those tagged 2 moved as one body. The undoped stacks' and crystalline oxides' values were calculated beforehand in the DFT code, with the same PAW files. A threshold shift is the vacuum step of a blank, which is the same stack with a layer of HfO₂, less this stack's. The blank's layer has as many cations as this one. What HSE06 adds to the blank is taken from a blank with eight. No cell was tested for whether bonds still join the silica to the hafnia.", "check_against_measurements": "At this dose the method failed its check. With La, Al and Y, mean shifts from the blank were 0.37 V off, where predicting no shift gives 0.29, though the three came out in the measured order. From the stack with no layer, which wasn't the check's zero, they were 0.20 V off. The measured values were interpolated or scaled from other doses, and the other elements and quantities are unchecked at this one. No measured shift was compared for Ge. No measured shift was compared for Lu.", "limits": "There is no silicon channel, gate metal or fixed charge, and the layer was put at the interface by hand. The potentials have no explicit long-range electrostatics. PET-MAD's energies favour large dipoles more than r²SCAN's do, so it probably exaggerates differences between layers. The slab's free faces can set its gap. The melt's height is fixed by an assumed volume for each oxide, which the added thickness mostly repeats.", "note": "This is one small glass. Its step scatters from glass to glass by 0.6 to 1.2 V, depending on the layer, so only the mean of many is a prediction. A state's shares are as the DFT code divides it among the atoms, and another division would give other shares.", "zero_of_the_shifts": "The blank only adds HfO₂ to HfO₂, which should shift nothing, yet its vacuum step lies 0.41 ± 0.05 V from that of the stack with no layer, for an unknown cause. So the zero of these shifts is unsure by about that much, and those from the blank were mostly more negative than the measured ones. This layer's mean shift is negative from the blank and positive from the stack with no layer, so the calculation doesn't show which way it moves a threshold.", "threshold_shift_of_all_cells_V": {"mean": -0.181, "standard_error": 0.082, "cells": 127, "mean_from_the_stack_with_no_layer": 0.219}, "r2SCAN": {"vacuum_step_hafnia_less_silica_eV": -3.327, "slab_gap_eV": 2.77, "highest_filled_state_shares": {"O": 0.96, "Si": 0.04, "Hf": 0.0, "Ge": 0.0, "Lu": 0.0}, "lowest_empty_state_shares": {"O": 0.39, "Si": 0.0, "Hf": 0.6, "Ge": 0.01, "Lu": 0.01}, "threshold_shift_V": 1.929, "largest_force_left_eV_per_angstrom": 0.102, "dopants": {"Ge": {"effective_coordination_number": 3.96, "oxygen_bond_angstrom": 1.751, "share_of_its_oxygens_on_Si": 0.18, "share_of_its_oxygens_on_Hf": 0.64}, "Lu": {"effective_coordination_number": 4.93, "oxygen_bond_angstrom": 2.17, "share_of_its_oxygens_on_Si": 0.33, "share_of_its_oxygens_on_Hf": 0.56}}, "Si_O_Si_bridges": 43, "oxygens_on_one_Si": 11, "O_O_bonds": 0}, "structure_from_the_learned_potentials": {"cell_angstrom": [10.5, 10.5, 31.0], "elements": "O Si O O O Si Si Si Si O O Si O O Si O O Si O O O Si O O O O O Si Si Si O O O O O Si O Si O Si O O O Si Si O O O Si Si O O Si O Si O O O O O O Si O O Si O O O O O O Si Hf O O Hf O Hf O Hf O O Hf O Hf O O O O O Hf Hf Hf O O Hf O O O Hf O Hf O Hf O O O O Hf Hf Hf Hf O Hf O O O Hf O O O O O Hf O Hf O O O O Hf O O O O Hf O O O O O Hf O O O O Ge O O Ge O O O O Ge O O Lu Lu O O O Ge O Lu O O Ge O Ge Lu O O O Lu O Lu", "tags": "000101101000011110101101111000110100010111000001100111101000011001010111222211211122221111112221221122221111221112222112212122111112211121222211111111111111111111111111111111111", "positions_angstrom": [[9.705, 2.914, 5.572], [5.353, 4.503, 6.983], [2.316, 9.972, 6.097], [6.478, 3.368, 10.966], [0.91, 6.389, 7.913], [1.237, 7.011, 14.553], [3.538, 10.034, 11.379], [0.956, 6.766, 6.313], [2.143, 7.402, 11.83], [6.154, 0.969, 8.178], [7.594, 1.298, 6.01], [10.492, 2.656, 8.722], [0.578, 3.699, 7.627], [6.581, 6.491, 10.661], [3.116, 2.108, 13.161], [1.593, 7.333, 10.318], [2.239, 10.164, 10.445], [9.18, 1.547, 6.349], [4.915, 10.131, 10.49], [6.654, 5.392, 6.604], [0.847, 4.895, 11.794], [7.632, 8.899, 13.299], [1.204, 1.643, 9.1], [8.358, 9.408, 11.96], [0.486, 0.457, 16.172], [7.314, 2.519, 13.562], [8.811, 3.944, 12.157], [7.882, 5.614, 7.609], [3.874, 9.891, 6.633], [2.011, 6.292, 9.098], [6.142, 8.314, 13.134], [4.251, 4.439, 11.054], [5.508, 2.968, 6.466], [2.99, 6.032, 12.098], [10.183, 0.298, 5.999], [0.75, 9.684, 6.562], [4.953, 0.424, 5.931], [7.817, 6.102, 9.775], [9.308, 1.839, 7.947], [2.511, 4.54, 11.343], [10.158, 10.441, 10.431], [2.457, 3.035, 12.019], [0.666, 5.363, 5.49], [6.073, 1.426, 6.613], [3.725, 6.947, 6.796], [9.153, 5.271, 6.764], [5.13, 4.514, 8.604], [2.192, 4.826, 9.723], [9.92, 4.574, 11.149], [10.303, 4.247, 6.306], [4.221, 5.457, 6.338], [10.022, 3.425, 10.02], [0.98, 0.092, 9.533], [8.137, 1.436, 11.248], [5.138, 3.578, 10.007], [3.804, 10.355, 8.198], [9.959, 0.798, 13.003], [2.442, 7.147, 5.86], [4.506, 8.368, 6.559], [0.769, 9.697, 8.196], [0.193, 8.203, 6.096], [7.645, 2.805, 11.954], [3.52, 0.634, 12.547], [7.91, 7.113, 8.26], [4.909, 0.551, 9.147], [1.132, 7.671, 13.058], [7.689, 4.542, 8.83], [4.53, 2.08, 9.69], [3.37, 6.848, 8.392], [9.954, 3.108, 15.729], [9.24, 5.946, 10.534], [9.212, 0.284, 11.692], [0.841, 6.481, 25.071], [0.832, 2.479, 23.503], [0.841, 5.004, 23.687], [4.339, 1.227, 25.084], [3.503, 3.562, 19.48], [0.366, 9.236, 17.185], [2.59, 5.331, 25.503], [0.953, 3.066, 21.349], [4.305, 7.48, 17.07], [4.352, 2.817, 13.898], [6.088, 3.891, 23.977], [6.091, 0.079, 25.51], [0.837, 1.224, 25.083], [7.837, 10.258, 23.689], [6.12, 3.66, 21.742], [3.877, 0.721, 19.022], [4.536, 5.798, 19.274], [2.283, 5.505, 17.195], [6.047, 6.076, 17.81], [4.472, 4.604, 21.082], [7.839, 6.48, 25.074], [4.335, 7.728, 23.496], [0.839, 10.259, 23.682], [7.881, 2.594, 21.324], [2.588, 2.521, 25.458], [7.834, 2.481, 23.498], [7.459, 6.407, 19.386], [2.305, 5.546, 19.118], [6.091, 7.77, 25.451], [7.838, 1.229, 25.082], [4.34, 10.256, 23.695], [2.589, 3.889, 23.982], [9.546, 3.644, 21.895], [4.914, 5.08, 16.298], [3.41, 0.07, 16.056], [0.713, 4.487, 19.828], [6.088, 9.142, 23.979], [9.588, 9.145, 23.968], [4.003, 9.424, 17.533], [0.757, 7.264, 21.426], [9.921, 8.859, 21.776], [4.339, 6.475, 25.078], [2.582, 7.773, 25.449], [9.581, 2.525, 25.46], [7.834, 7.73, 23.489], [9.21, 5.231, 19.21], [9.414, 6.394, 21.066], [9.59, 5.336, 25.501], [4.338, 5.004, 23.688], [2.381, 2.391, 17.183], [9.589, 7.776, 25.439], [4.238, 7.732, 21.385], [4.335, 2.477, 23.498], [2.587, 9.142, 23.974], [9.049, 8.737, 17.402], [2.719, 3.8, 21.913], [8.107, 4.986, 15.13], [5.752, 6.315, 21.524], [7.527, 7.339, 21.263], [9.59, 0.081, 25.499], [6.089, 5.329, 25.502], [8.951, 0.933, 21.247], [6.687, 1.651, 19.845], [7.177, 2.485, 18.042], [2.584, 0.079, 25.502], [7.857, 9.061, 20.115], [7.838, 5.008, 23.686], [0.841, 7.73, 23.485], [6.086, 2.522, 25.453], [9.587, 3.893, 23.982], [2.405, 8.778, 21.774], [1.14, 7.145, 19.506], [0.34, 5.685, 14.711], [5.954, 9.749, 17.921], [3.77, 2.315, 18.242], [8.523, 3.392, 19.507], [1.39, 1.423, 20.619], [7.304, 6.49, 14.681], [9.821, 5.48, 17.401], [7.874, 1.226, 16.729], [2.866, 6.192, 21.205], [6.009, 5.638, 13.806], [9.345, 9.947, 20.482], [0.086, 9.927, 19.308], [3.444, 8.46, 11.918], [7.453, 9.48, 16.477], [5.174, 6.701, 12.117], [2.146, 9.235, 18.135], [7.781, 10.044, 14.47], [6.842, 7.236, 16.249], [3.534, 6.144, 16.176], [8.442, 7.568, 13.934], [5.929, 3.686, 14.765], [0.945, 8.059, 15.724], [6.003, 8.881, 21.81], [2.067, 1.21, 15.886], [7.125, 4.45, 17.619], [9.774, 4.792, 15.759], [5.949, 10.178, 19.967], [1.96, 1.862, 14.305], [2.857, 6.606, 14.669], [5.283, 2.462, 17.375], [2.181, 10.137, 20.048], [4.213, 8.857, 19.766], [9.051, 1.482, 14.719]]}, "structure_after_r2SCAN": {"cell_angstrom": [10.5, 10.5, 31.0], "elements": "O Si O O O Si Si Si Si O O Si O O Si O O Si O O O Si O O O O O Si Si Si O O O O O Si O Si O Si O O O Si Si O O O Si Si O O Si O Si O O O O O O Si O O Si O O O O O O Si Hf O O Hf O Hf O Hf O O Hf O Hf O O O O O Hf Hf Hf O O Hf O O O Hf O Hf O Hf O O O O Hf Hf Hf Hf O Hf O O O Hf O O O O O Hf O Hf O O O O Hf O O O O Hf O O O O O Hf O O O O Ge O O Ge O O O O Ge O O Lu Lu O O O Ge O Lu O O Ge O Ge Lu O O O Lu O Lu", "tags": "000101101000011110101101111000110100010111000001100111101000011001010111222211211122221111112221221122221111221112222112212122111112211121222211111111111111111111111111111111111", "positions_angstrom": [[9.705, 2.914, 5.572], [5.353, 4.503, 6.983], [2.316, 9.972, 6.097], [6.419, 3.369, 10.932], [0.91, 6.389, 7.913], [0.881, 6.91, 14.411], [3.473, 10.003, 11.363], [0.956, 6.766, 6.313], [2.035, 7.385, 11.805], [6.154, 0.969, 8.178], [7.594, 1.298, 6.01], [10.492, 2.656, 8.722], [0.578, 3.699, 7.627], [6.594, 6.488, 10.644], [2.973, 2.038, 13.114], [1.545, 7.333, 10.284], [2.174, 10.153, 10.449], [9.18, 1.547, 6.349], [4.867, 10.127, 10.504], [6.654, 5.392, 6.604], [0.787, 4.818, 11.819], [7.468, 8.834, 13.172], [1.204, 1.643, 9.1], [8.223, 9.316, 11.842], [0.115, 0.335, 15.965], [7.171, 2.457, 13.476], [8.742, 3.875, 12.141], [7.882, 5.614, 7.609], [3.874, 9.891, 6.633], [2.011, 6.292, 9.098], [5.986, 8.21, 13.073], [4.2, 4.454, 11.037], [5.508, 2.968, 6.466], [2.87, 6.007, 12.083], [10.183, 0.298, 5.999], [0.75, 9.684, 6.562], [4.953, 0.424, 5.931], [7.83, 6.102, 9.756], [9.308, 1.839, 7.947], [2.433, 4.506, 11.325], [10.089, 10.428, 10.386], [2.416, 2.972, 11.932], [0.666, 5.363, 5.49], [6.073, 1.426, 6.613], [3.725, 6.947, 6.796], [9.153, 5.271, 6.764], [5.13, 4.514, 8.604], [2.141, 4.82, 9.719], [9.864, 4.525, 11.154], [10.303, 4.247, 6.306], [4.221, 5.457, 6.338], [9.986, 3.388, 10.025], [0.936, 0.097, 9.519], [8.029, 1.379, 11.186], [5.085, 3.574, 9.982], [3.804, 10.355, 8.198], [9.796, 0.664, 12.966], [2.442, 7.147, 5.86], [4.506, 8.368, 6.559], [0.769, 9.697, 8.196], [0.193, 8.203, 6.096], [7.567, 2.76, 11.892], [3.434, 0.563, 12.57], [7.91, 7.113, 8.26], [4.909, 0.551, 9.147], [0.912, 7.622, 12.943], [7.689, 4.542, 8.83], [4.488, 2.073, 9.684], [3.37, 6.848, 8.392], [9.655, 3.02, 15.683], [9.226, 5.919, 10.563], [9.089, 0.207, 11.611], [0.38, 6.011, 24.9], [0.372, 2.009, 23.331], [0.38, 4.534, 23.516], [3.878, 0.757, 24.912], [3.134, 3.35, 19.328], [-0.092, 9.126, 16.993], [2.13, 4.861, 25.332], [0.484, 2.724, 21.149], [3.853, 7.211, 16.964], [4.166, 2.738, 13.914], [5.628, 3.42, 23.806], [5.63, -0.391, 25.338], [0.377, 0.754, 24.911], [7.376, 9.788, 23.517], [5.642, 3.246, 21.599], [3.452, 0.441, 18.947], [4.03, 5.701, 19.26], [1.872, 5.193, 17.036], [5.61, 5.907, 17.648], [3.994, 4.245, 21.012], [7.379, 6.01, 24.902], [3.875, 7.258, 23.324], [0.378, 9.789, 23.51], [7.428, 2.205, 21.152], [2.127, 2.051, 25.286], [7.374, 2.011, 23.326], [6.968, 6.12, 19.243], [1.89, 5.276, 18.957], [5.631, 7.3, 25.279], [7.378, 0.759, 24.91], [3.879, 9.785, 23.523], [2.128, 3.419, 23.81], [9.086, 3.241, 21.744], [4.535, 4.858, 16.183], [3.036, -0.139, 15.891], [0.274, 4.27, 19.747], [5.628, 8.672, 23.807], [9.127, 8.675, 23.796], [3.555, 9.168, 17.358], [0.348, 6.806, 21.266], [9.463, 8.44, 21.621], [3.879, 6.005, 24.907], [2.122, 7.303, 25.277], [9.121, 2.055, 25.288], [7.374, 7.26, 23.317], [8.709, 4.934, 19.04], [8.957, 6.03, 20.858], [9.129, 4.866, 25.33], [3.878, 4.534, 23.516], [1.955, 2.122, 17.112], [9.129, 7.306, 25.267], [3.778, 7.316, 21.125], [3.875, 2.007, 23.327], [2.127, 8.671, 23.802], [8.562, 8.716, 17.186], [2.273, 3.338, 21.758], [7.815, 4.954, 15.065], [5.324, 5.918, 21.437], [7.059, 6.977, 21.118], [9.13, -0.389, 25.328], [5.629, 4.859, 25.33], [8.491, 0.539, 21.115], [6.267, 1.315, 19.677], [6.734, 2.258, 17.908], [2.124, -0.391, 25.331], [7.378, 8.713, 19.981], [7.378, 4.538, 23.514], [0.381, 7.26, 23.313], [5.625, 2.052, 25.281], [9.126, 3.422, 23.811], [1.977, 8.38, 21.634], [0.871, 6.947, 19.39], [-0.016, 5.585, 14.563], [5.499, 9.491, 17.761], [3.34, 2.023, 18.158], [8.082, 3.079, 19.373], [0.933, 1.132, 20.33], [7.028, 6.455, 14.563], [9.475, 5.365, 17.328], [7.456, 1.094, 16.553], [2.358, 5.779, 21.182], [5.771, 5.569, 13.689], [8.882, 9.55, 20.344], [-0.377, 9.569, 19.174], [3.336, 8.433, 11.919], [6.963, 9.386, 16.239], [5.038, 6.619, 11.942], [1.69, 9.095, 17.932], [7.524, 10.019, 14.3], [6.421, 7.088, 16.14], [3.117, 5.866, 16.038], [8.242, 7.541, 13.94], [5.791, 3.622, 14.659], [0.528, 7.936, 15.583], [5.511, 8.481, 21.634], [1.73, 1.043, 15.718], [6.717, 4.247, 17.48], [9.471, 4.699, 15.666], [5.475, 9.865, 19.808], [1.741, 1.814, 14.192], [2.48, 6.481, 14.587], [4.848, 2.216, 17.321], [1.714, 9.776, 19.911], [3.732, 8.556, 19.585], [8.82, 1.36, 14.638]]}, "run_times": ["melt and quench of 2 cells with the learned potential PET-MAD, 64 runs (177 atoms): 4,263 to 6,006 s each on 4 vCPUs (AMD EPYC).", "r²SCAN relaxation, 127 runs (177 atoms): 154 to 1,325 s each on 16 vCPUs (AMD EPYC, Intel Xeon).", "HSE06 single point, 4 runs (177 atoms): 616 to 988 s each on 16 vCPUs (AMD EPYC, Intel Xeon).", "r²SCAN relaxation (177 atoms): 655 s on 16 vCPUs (Intel Xeon)."]}